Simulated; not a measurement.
{"formula": "CsCrSn2Br8", "space_group": "P-1", "property": "refractive index and optical absorption", "method": {"name": "r²SCAN+U+rVV10 by independent particles, moved to HSE06's gap, without excitons, local fields, phonons or spin–orbit coupling", "program": "dft", "known_error": "We have no test on magnets, and in our tests on 54 other crystals with direct gaps over 1.2 eV, it missed the refractive index measured below the gap by 3% on average."}, "notes": ["In a magnet one shift for all transitions is crude, and those within an ion's own shell, which colour many such crystals, are missing.", "The onsets share the error of HSE06's gap. In our tests on 44 magnetic insulators of 3d metals, HSE06 missed the measured gap, mostly an edge of absorption, by 0.7 eV on average, and was usually too wide.", "The remaining notes are on the crystal's structure and ground state.", "In our tests on five chlorides and bromides, the gap in r²SCAN with a U was up to 1.5 eV too narrow.", "r²SCAN+U+rVV10 can choose the wrong magnetic order, or give one to a crystal that really has none."], "caution": "Some of these results are doubtful; see the notes after them.", "structure": {"cell": {"a": 7.099, "b": 6.968, "c": 8.379, "alpha": 73, "beta": 89.34, "gamma": 90.56}, "sites": [["Cs", "1a", 0, 0, 0], ["Cr", "1g", 0, 0.5, 0.5], ["Sn", "2i", 0.4495, 0.4952, 0.2602], ["Br", "2i", 0.0463, 0.424, 0.224], ["Br", "2i", 0.2458, 0.7753, 0.406], ["Br", "2i", 0.2481, 0.2473, 0.6238], ["Br", "2i", 0.4643, 0.7752, 0.9528]], "relaxed_in": "r²SCAN+U+rVV10 (U = 1 eV on Cr)", "starting_structure": "a calculated one from the Alexandria database"}, "values": {"refractive_index_at_long_wavelengths": 2.1, "electronic_permittivity": 4.4, "refractive_index_at_589_nm": 2.21, "refractive_index_at_589_nm_by_polarisation": {"at 26° from b": 2.15, "at 29° from a": 2.21, "at 29° from c": 2.26}, "birefringence_at_long_wavelengths": 0.088, "birefringence_at_589_nm": 0.103, "abbe_number": null, "onset_of_direct_absorption_at_1_per_μm_eV": 2.56, "onset_above_band_gap_eV": 0.26, "onset_of_direct_absorption_at_10_per_μm_eV": 3.59, "direct_absorption_at_589_nm_per_μm": 0, "efficiency_of_an_ideal_solar_cell_0.5_μm_thick_by_direct_absorption_percent": 7.8}, "ground_state": {"method": "r²SCAN+U+rVV10", "program": "dft", "energy_above_hull_meV_per_atom": 22, "magnetic_order": "antiferromagnetic"}, "notes_on_the_results": {"notes": ["Every transition is moved up by 0.77 eV, which makes the least direct gap 2.48 eV, as in HSE06. The band gap in HSE06 is 2.31 eV, and without phonons nothing is absorbed between the two.", "The transition across r²SCAN+U+rVV10's least direct gap is forbidden or nearly so: its Kane energy 2|p|²/m is under 0.01 eV. The first transition at that point whose mean Kane energy is 1 eV or more lies 1.73 eV higher.", "Some polarisation reaches 1 per μm at 2.53 eV, but from 3.16 to 3.35 eV none does, and only at 3.49 eV do they all. The first polarisation lies at 42° from c and the last at 30° from b, 36° apart. In between, the strongest absorption falls back to 0.06 per μm, at 3.25 eV.", "Up to 9 eV, the mean ε₂, smoothed by 0.1 eV, has peaks of 0.24 at 2.9 eV and 8.3 at 5.7 eV.", "The mean index rises by 0.1297 from 656 to 486 nm, for an Abbe number of 9.3, which doesn't count, since the crystal absorbs at or near those wavelengths.", "Sunlight (AM1.5G) offers 8.9 mA/cm² above the band gap of 2.31 eV, of which a film 500 nm thick on a mirror, with no reflection at its front, absorbs 4.3 by direct transitions. With only the radiative loss of a perfect absorber with that gap, a film's efficiency would be 7.8%.", "A weaker band lies below the main absorption, and the onset at 1 per μm may be either's."]}, "run_times": {"this_property": ["HSE06 single point with band energies (24 atoms, 12 k-points, bands at 8 k-points, spin-polarised): 64 s on 32 vCPUs (Intel Xeon).", "r²SCAN+U+rVV10 single point with independent-particle optics (24 atoms, 48 k-points, 24-point k-mesh for the optics, 253 bands, k·p interpolation between the k-points, spin-polarised): 2.6 min on 16 vCPUs (Intel Xeon).", "r²SCAN+U+rVV10 single point with independent-particle optics (24 atoms, 48 k-points, 1 k-point for the optics, 57 empty bands, spin-polarised): 3.3 min on 16 vCPUs (Intel Xeon).", "Together these used 2.1 vCPU-hours."]}}